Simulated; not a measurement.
{"formula": "BeGeN2", "space_group": "Pna2_1", "property": "Bader charges", "method": {"name": "r²SCAN, with Bader's analysis of the density", "program": "our DFT code", "known_error": "In our tests on over 100 crystals, our DFT code's and VASP's mean charges of an element differed by 0.01 e in the median, and by about 0.3 e at most, in perchlorates, where our DFT code's match a calculation with all the electrons."}, "notes": ["A Bader charge is not an oxidation state: in a salt it's usually smaller, and in an alloy it also counts how the atoms share the space.", "Our own script averages the atoms' charges, and gives any maximum of the density on a bond between two like atoms of a non-metal or metalloid to those atoms.", "The remaining notes are on the crystal's structure and ground state.", "The gap in r²SCAN is typically 20 to 30% too narrow, by our tests."], "values": {"mean_charges_e": {"Be": 1.73, "Ge": 2.07, "N": -1.9}, "mean_basin_volumes_Å3": {"Be": 1.6, "Ge": 8.2, "N": 13.5}}, "structure": {"cell": {"a": 5.144, "b": 5.906, "c": 4.837}, "sites": [["Be", "4a", 0.0803, 0.1251, 0], ["Ge", "4a", 0.09, 0.6245, -0.0002], ["N", "4a", 0.0739, 0.1171, 0.366], ["N", "4a", 0.0892, 0.6326, 0.3856]], "relaxed_in": "r²SCAN", "starting_structure": "a calculated one from the Materials Project"}, "ground_state": {"method": "r²SCAN", "program": "our DFT code", "energy_above_hull_meV_per_atom": 0, "magnetic_order": "none"}, "run_times": {"this_property": ["Our DFT code, r²SCAN single point with Bader charges (16 atoms, 256 k-points): 40 s on 4 vCPUs (Intel Xeon)."]}}